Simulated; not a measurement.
{"formula": "Y8P3Te4S", "space_group": "R-3m", "property": "electric field gradients and quadrupole couplings", "method": {"name": "r²SCAN+rVV10", "program": "dft", "known_error": "In our tests on 74 crystals, 83 quadrupole couplings of various elements lay typically 10% from the measured ones, and within 25% four times in five, though small ones can be far off."}, "notes": ["The gradients are for atoms at rest. Vzz is the tensor's principal value of largest size. A coupling is the size of eQVzz/h, for the isotope's tabulated quadrupole moment Q (Stone, IAEA, INDC(NDS)-0833, 2021). A site's number counts its element's sites in the structure's order.", "Spin–orbit coupling is left out, which can move the gradients at and beside Te. In our tests it moved some heavy elements' by next to nothing, and Bi's in Bi₂Se₃ by over half."], "caution": "Some of these results are doubtful; see the notes after them.", "structure": {"cell": {"a": 8.191, "c": 21.029}, "sites": [["Y", "6c", 0, 0, 0.2366], ["Y", "18h", 0.1647, 0.8353, 0.097], ["P", "9d", 0.5, 0, 0.5], ["Te", "3a", 0, 0, 0], ["Te", "9e", 0.5, 0, 0], ["S", "3b", 0, 0, 0.5]], "relaxed_in": "r²SCAN+rVV10", "starting_structure": "a calculated one from the Alexandria database"}, "values": {"sites": {"Y1": {"Vzz_1e21_V_per_m2": 0.28, "asymmetry": 0.0}, "Y2": {"Vzz_1e21_V_per_m2": 2.95, "asymmetry": 0.23}, "P": {"Vzz_1e21_V_per_m2": -0.31, "asymmetry": 0.22}, "Te1": {"Vzz_1e21_V_per_m2": 5.16, "asymmetry": 0.0}, "Te2": {"Vzz_1e21_V_per_m2": 6.24, "asymmetry": 0.07}, "S": {"Vzz_1e21_V_per_m2": -0.09, "asymmetry": 0.0, "Vzz_axis": "along c", "isotope": "33S", "quadrupole_coupling_size_MHz": 0.158, "highest_NQR_line_MHz": 0.079}}}, "ground_state": {"method": "r²SCAN+rVV10", "program": "dft", "energy_above_hull_meV_per_atom": 14, "magnetic_order": "none"}, "notes_on_the_results": {"notes": ["By Löwdin's projections, S's p orbital along the axis of Vzz holds 1.59 electrons, and the two across it 1.57 each on average. These counts move charge from anions to cations, so they compare only between sites with like neighbours, and to about 0.03 electron. In our tests an imbalance of under 0.2 electron followed the gradient poorly.", "At Y1, Y2, P, Te1 and Te2, a coarser mesh of k-points may change the gradient by up to a quarter, or by 0.04 × 10²¹ V/m² where it is small."]}, "run_times": {"this_property": ["r²SCAN+rVV10 single point with electric field gradients, 2 runs (16 atoms): 18 s (8×8×8 k-mesh) and 22 s (6×6×6 k-mesh) on 16 vCPUs (AMD EPYC).", "r²SCAN+rVV10 single point (16 atoms, 8×8×8 k-mesh): 29 s on 16 vCPUs (AMD EPYC).", "Together these used 18 vCPU-minutes."]}}